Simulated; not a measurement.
{"material": "amorphous SiO₂/largely crystalline HfO₂ with an oxide layer of 75% Sc and 25% Ge", "family": "dipole layers between amorphous silica and largely crystalline hafnia", "design": {"dopant": "Ge", "codopant": "Sc", "share": 75}, "added_cations_1e14_per_cm2": {"Ge": 1.81, "Sc": 5.44}, "method": "Learned potentials made this structure. NEP89 quenched the two films, and PET-MAD relaxed them, and then, with every mass set to 25 u, melted the middle of the stack at 5000 K, held it at 3200 K for 4.5 ps, cooled it to 1400 K in 9 ps and then to 100 K, and relaxed it. r²SCAN at 500 eV (PAW, Γ point, dipole correction) then relaxed it for up to 12 steps, towards 0.12 eV/Å. Atoms tagged 0 stayed where the potentials put them, and those tagged 2 moved as one body. The undoped stacks' and crystalline oxides' values were calculated beforehand in the DFT code, with the same PAW files. A threshold shift is the vacuum step of a blank, which is the same stack with a layer of HfO₂, less this stack's.", "check_against_measurements": "This method missed its check: for six elements, differences between mean shifts were 0.32 V off, where 0.25 was allowed and predicting no change gives 0.44. That supports a large change's direction, and not its size. The other quantities are unchecked. No measured shift was compared for Ge. Measured with Sc alone, in other stacks: −0.05 V for a whole film of its oxide, with fixed charge taken out (Adachi et al., ECS Transactions 11(4), 157, 2007).", "limits": "There is no silicon channel, gate metal or fixed charge, and the layer was put at the interface by hand. The potentials have no explicit long-range electrostatics. PET-MAD's energies favour large dipoles more than r²SCAN's do, so it probably exaggerates differences between layers. The slab's free faces can set its gap. The melt's height is fixed by an assumed volume for each oxide, which the added thickness mostly repeats.", "note": "This is one small glass. Its step scatters from glass to glass by 0.6 to 1.2 V, depending on the layer, so only the mean of many is a prediction. A state's shares are as the DFT code divides it among the atoms, and another division would give other shares.", "zero_of_the_shifts": "The blank only adds HfO₂ to HfO₂, which should shift nothing, yet its vacuum step lies 0.26 ± 0.05 V from that of the stack with no layer, for an unknown cause. So the zero of these shifts is unsure by about that much, and those from the blank were mostly more negative than the measured ones. This layer's mean shift is negative from the blank and positive from the stack with no layer, so the calculation doesn't show which way it moves a threshold.", "threshold_shift_of_all_cells_V": {"mean": -0.05, "standard_error": 0.074, "cells": 128, "mean_from_the_stack_with_no_layer": 0.215}, "r2SCAN": {"vacuum_step_hafnia_less_silica_eV": -1.36, "slab_gap_eV": 4.132, "highest_filled_state_shares": {"O": 0.95, "Si": 0.0, "Hf": 0.05, "Sc": 0.0, "Ge": 0.0}, "lowest_empty_state_shares": {"O": 0.31, "Si": 0.01, "Hf": 0.07, "Sc": 0.56, "Ge": 0.04}, "threshold_shift_V": -0.497, "largest_force_left_eV_per_angstrom": 0.045, "dopants": {"Ge": {"effective_coordination_number": 3.94, "oxygen_bond_angstrom": 1.749, "share_of_its_oxygens_on_Si": 0.12, "share_of_its_oxygens_on_Hf": 0.75}, "Sc": {"effective_coordination_number": 4.77, "oxygen_bond_angstrom": 2.077, "share_of_its_oxygens_on_Si": 0.33, "share_of_its_oxygens_on_Hf": 0.74}}, "Si_O_Si_bridges": 42, "oxygens_on_one_Si": 12, "O_O_bonds": 0}, "structure_from_the_learned_potentials": {"cell_angstrom": [10.5, 10.5, 29.0], "elements": "O O Si O Si O O O O O Si Si O O O O O O O Si O O Si O O O O O Si O O O O Si O Si O Si O O Si O O O Si O O O Si O Si Si Si Si Si O O O O O O O O O Si Si Si Si O Si O Si Hf O O O Hf Hf O O O O O O Hf Hf O O O O O O O O O O O O O O O Hf Hf O O Hf Hf O O Hf Hf O O O Hf O O Hf Hf Hf O Hf O O O O O Hf O O Hf Hf O Hf O O O O Hf Hf O O Hf Hf O O O Sc O O Sc Sc O Sc O Sc O O O Sc O O Ge Ge O", "tags": "000100110111100000111011001101010000010101100100101111111100111110000000112212212121222121111221222222112111122221221122112121122211211112121112111111111111111111111", "positions_angstrom": [[3.497, 2.172, 6.339], [4.709, 10.22, 8.666], [0.591, 2.062, 8.701], [7.452, 2.588, 9.391], [2.102, 1.363, 6.349], [1.678, 7.81, 5.241], [0.756, 2.082, 10.298], [1.98, 1.614, 12.597], [9.574, 1.588, 8.357], [9.77, 1.106, 13.019], [6.759, 3.969, 9.812], [8.15, 4.805, 12.472], [5.369, 3.729, 10.625], [1.025, 2.388, 5.684], [9.637, 4.157, 6.432], [4.038, 8.484, 5.893], [7.383, 0.137, 8.308], [5.687, 0.768, 6.499], [4.749, 8.231, 10.794], [4.093, 4.451, 11.282], [10.391, 6.043, 10.33], [10.448, 8.305, 8.974], [4.583, 1.016, 9.632], [7.682, 4.722, 10.916], [1.365, 6.654, 7.622], [8.922, 6.267, 8.053], [8.249, 7.591, 10.293], [2.325, 7.846, 9.898], [2.509, 8.99, 5.999], [6.639, 7.947, 12.476], [2.26, 10.498, 5.474], [3.141, 1.1, 10.305], [4.19, 7.248, 8.27], [8.236, 1.189, 9.176], [9.948, 6.637, 5.706], [6.011, 10.142, 7.64], [7.526, 5.428, 6.012], [3.843, 7.297, 9.851], [5.747, 3.474, 6.414], [4.264, 4.604, 12.87], [4.978, 2.168, 6.954], [9.605, 4.061, 12.648], [7.213, 0.565, 12.877], [4.911, 2.234, 8.597], [9.001, 5.64, 6.561], [2.25, 9.45, 14.388], [5.216, 6.1, 6.374], [1.629, 1.094, 7.898], [9.985, 9.692, 16.298], [0.963, 3.523, 8.061], [5.05, 8.275, 12.398], [9.494, 7.016, 9.386], [5.677, 0.704, 12.474], [2.157, 2.101, 11.095], [8.135, 7.805, 11.901], [3.852, 5.828, 10.494], [1.283, 7.062, 13.045], [9.411, 9.066, 17.657], [6.573, 4.87, 8.467], [2.074, 9.091, 7.552], [8.603, 0.567, 10.624], [5.626, 0.947, 10.873], [4.783, 9.868, 12.837], [10.074, 8.587, 15.06], [8.701, 0.253, 12.222], [6.244, 4.941, 6.86], [4.938, 7.596, 6.902], [1.471, 7.997, 8.547], [6.199, 8.6, 7.174], [1.042, 6.544, 6.023], [1.518, 5.007, 5.739], [0.704, 3.779, 6.459], [9.762, 9.334, 19.576], [1.04, 10.076, 16.705], [6.393, 6.502, 21.944], [9.893, 3.979, 21.754], [6.398, 9.477, 19.587], [8.142, 5.387, 22.236], [8.138, 9.266, 23.69], [4.952, 2.746, 19.062], [6.393, 3.978, 21.752], [4.067, 0.276, 15.788], [2.892, 6.501, 21.945], [8.952, 0.342, 15.879], [4.642, 5.388, 22.236], [1.141, 0.139, 22.222], [8.146, 6.827, 23.756], [2.968, 2.444, 17.575], [9.892, 1.258, 21.936], [4.661, 10.448, 20.185], [8.16, 10.451, 20.12], [2.466, 7.812, 18.316], [10.036, 1.77, 17.993], [4.64, 9.267, 23.693], [4.642, 6.826, 23.759], [1.254, 5.078, 19.934], [6.389, 9.23, 21.74], [4.64, 4.013, 23.705], [9.892, 6.504, 21.934], [4.64, 1.571, 23.75], [9.892, 9.233, 21.738], [6.393, 7.976, 23.326], [4.586, 6.5, 18.158], [6.245, 5.459, 18.07], [2.892, 9.228, 21.739], [2.228, 3.765, 16.11], [10.129, 3.563, 19.014], [1.352, 2.529, 19.659], [9.561, 5.546, 18.007], [1.141, 5.387, 22.234], [9.892, 7.975, 23.321], [1.143, 4.013, 23.706], [1.142, 1.57, 23.752], [4.581, 7.785, 16.64], [2.892, 7.976, 23.327], [2.891, 1.254, 21.934], [1.812, 1.998, 15.162], [3.046, 8.987, 16.471], [9.892, 2.72, 23.334], [6.392, 2.72, 23.332], [4.169, 7.361, 13.331], [3.026, 0.783, 14.128], [8.141, 4.013, 23.708], [4.866, 8.009, 19.481], [2.89, 3.977, 21.751], [10.349, 7.404, 19.541], [0.794, 4.128, 17.431], [4.64, 0.138, 22.22], [1.137, 6.826, 23.756], [6.392, 1.254, 21.938], [8.287, 2.001, 16.739], [2.992, 3.774, 19.473], [8.142, 1.571, 23.754], [3.124, 9.158, 19.69], [1.146, 10.164, 19.851], [4.019, 4.504, 15.419], [9.211, 3.034, 15.438], [1.14, 9.266, 23.692], [4.881, 1.379, 17.425], [8.142, 0.141, 22.221], [6.178, 2.383, 16.181], [8.129, 5.262, 20.161], [6.427, 4.092, 19.475], [2.892, 2.72, 23.33], [8.752, 6.402, 12.596], [2.694, 3.635, 11.039], [7.794, 7.962, 19.392], [0.327, 5.603, 12.132], [8.019, 3.112, 18.592], [8.962, 9.124, 12.341], [1.116, 6.175, 18.269], [5.513, 3.554, 14.41], [7.052, 4.37, 13.528], [3.14, 5.854, 14.093], [4.553, 5.155, 20.08], [1.455, 1.09, 18.175], [3.035, 5.157, 17.896], [1.481, 4.523, 14.297], [4.848, 1.787, 13.403], [10.477, 2.668, 13.991], [2.03, 7.206, 15.666], [6.314, 0.166, 17.992], [8.78, 6.56, 19.166], [1.102, 8.075, 14.428], [3.265, 10.347, 18.079]]}, "structure_after_r2SCAN": {"cell_angstrom": [10.5, 10.5, 29.0], "elements": "O O Si O Si O O O O O Si Si O O O O O O O Si O O Si O O O O O Si O O O O Si O Si O Si O O Si O O O Si O O O Si O Si Si Si Si Si O O O O O O O O O Si Si Si Si O Si O Si Hf O O O Hf Hf O O O O O O Hf Hf O O O O O O O O O O O O O O O Hf Hf O O Hf Hf O O Hf Hf O O O Hf O O Hf Hf Hf O Hf O O O O O Hf O O Hf Hf O Hf O O O O Hf Hf O O Hf Hf O O O Sc O O Sc Sc O Sc O Sc O O O Sc O O Ge Ge O", "tags": "000100110111100000111011001101010000010101100100101111111100111110000000112212212121222121111221222222112111122221221122112121122211211112121112111111111111111111111", "positions_angstrom": [[3.497, 2.172, 6.339], [4.709, 10.22, 8.666], [0.591, 2.062, 8.701], [7.466, 2.589, 9.383], [2.102, 1.363, 6.349], [1.678, 7.81, 5.241], [0.79, 2.105, 10.29], [2.003, 1.745, 12.593], [9.574, 1.588, 8.357], [9.877, 1.075, 12.953], [6.798, 3.977, 9.803], [8.272, 4.816, 12.419], [5.405, 3.727, 10.599], [1.025, 2.388, 5.684], [9.637, 4.157, 6.432], [4.038, 8.484, 5.893], [7.383, 0.137, 8.308], [5.687, 0.768, 6.499], [4.783, 8.281, 10.759], [4.146, 4.479, 11.24], [10.436, 6.016, 10.264], [10.448, 8.305, 8.974], [4.617, 1.016, 9.633], [7.747, 4.728, 10.879], [1.365, 6.654, 7.622], [8.922, 6.267, 8.053], [8.277, 7.573, 10.276], [2.336, 7.859, 9.894], [2.509, 8.99, 5.999], [6.706, 7.945, 12.432], [2.26, 10.498, 5.474], [3.198, 1.134, 10.355], [4.19, 7.248, 8.27], [8.236, 1.189, 9.176], [9.948, 6.637, 5.706], [6.011, 10.142, 7.64], [7.526, 5.428, 6.012], [3.862, 7.335, 9.847], [5.747, 3.474, 6.414], [4.362, 4.617, 12.815], [4.978, 2.168, 6.954], [9.718, 4.054, 12.565], [7.3, 0.595, 12.853], [4.911, 2.234, 8.597], [9.001, 5.64, 6.561], [2.36, 9.442, 14.184], [5.216, 6.1, 6.374], [1.629, 1.094, 7.898], [10.128, 9.624, 16.115], [0.963, 3.523, 8.061], [5.13, 8.304, 12.353], [9.514, 7.005, 9.371], [5.771, 0.723, 12.429], [2.192, 2.163, 11.075], [8.208, 7.793, 11.882], [3.908, 5.872, 10.493], [1.416, 7.02, 12.877], [9.595, 8.925, 17.452], [6.573, 4.87, 8.467], [2.074, 9.091, 7.552], [8.642, 0.556, 10.599], [5.708, 0.935, 10.826], [4.878, 9.893, 12.798], [10.203, 8.57, 14.841], [8.776, 0.24, 12.189], [6.244, 4.941, 6.86], [4.938, 7.596, 6.902], [1.471, 7.997, 8.547], [6.199, 8.6, 7.174], [1.042, 6.544, 6.023], [1.518, 5.007, 5.739], [0.704, 3.779, 6.459], [9.972, 9.278, 19.358], [1.181, 10.024, 16.52], [6.59, 6.425, 21.718], [10.09, 3.902, 21.528], [6.592, 9.423, 19.363], [8.34, 5.31, 22.01], [8.336, 9.189, 23.464], [5.133, 2.698, 18.895], [6.59, 3.901, 21.527], [4.195, 0.259, 15.617], [3.09, 6.425, 21.72], [9.08, 0.274, 15.748], [4.839, 5.311, 22.01], [1.338, 0.062, 21.996], [8.343, 6.75, 23.53], [3.15, 2.423, 17.429], [10.089, 1.182, 21.71], [4.859, 10.395, 19.954], [8.361, 10.375, 19.895], [2.617, 7.774, 18.118], [10.175, 1.696, 17.865], [4.837, 9.19, 23.468], [4.84, 6.75, 23.534], [1.421, 5.03, 19.757], [6.587, 9.153, 21.515], [4.838, 3.936, 23.48], [10.09, 6.428, 21.708], [4.838, 1.494, 23.525], [10.09, 9.156, 21.513], [6.59, 7.9, 23.101], [4.752, 6.442, 17.935], [6.411, 5.411, 17.846], [3.09, 9.151, 21.514], [2.372, 3.739, 15.978], [10.284, 3.508, 18.877], [1.521, 2.474, 19.481], [9.731, 5.494, 17.78], [1.338, 5.31, 22.009], [10.09, 7.898, 23.096], [1.34, 3.936, 23.481], [1.339, 1.494, 23.527], [4.706, 7.72, 16.414], [3.09, 7.899, 23.101], [3.089, 1.177, 21.709], [1.926, 1.954, 15.115], [3.19, 8.943, 16.278], [10.09, 2.644, 23.108], [6.589, 2.643, 23.107], [4.248, 7.4, 13.29], [3.127, 0.776, 14.012], [8.338, 3.936, 23.483], [5.047, 7.969, 19.23], [3.088, 3.901, 21.525], [10.503, 7.335, 19.35], [0.956, 4.055, 17.306], [4.838, 0.061, 21.995], [1.335, 6.749, 23.531], [6.589, 1.178, 21.712], [8.411, 1.923, 16.611], [3.155, 3.727, 19.281], [8.339, 1.494, 23.529], [3.314, 9.108, 19.472], [1.334, 10.116, 19.64], [4.158, 4.516, 15.341], [9.35, 2.978, 15.344], [1.338, 9.189, 23.467], [5.039, 1.328, 17.278], [8.339, 0.064, 21.995], [6.297, 2.359, 16.029], [8.328, 5.202, 19.935], [6.596, 4.053, 19.27], [3.089, 2.643, 23.105], [8.85, 6.403, 12.557], [2.719, 3.703, 10.99], [7.93, 7.887, 19.159], [0.494, 5.521, 12.012], [8.171, 3.05, 18.425], [9.029, 9.118, 12.297], [1.265, 6.134, 18.082], [5.641, 3.563, 14.34], [7.184, 4.372, 13.481], [3.265, 5.866, 14.031], [4.737, 5.115, 19.862], [1.611, 1.065, 17.961], [3.17, 5.129, 17.723], [1.623, 4.502, 14.188], [4.925, 1.824, 13.307], [10.618, 2.636, 13.894], [2.128, 7.202, 15.501], [6.529, 0.147, 17.78], [8.938, 6.513, 18.92], [1.229, 8.062, 14.23], [3.435, 10.309, 17.879]]}, "run_times": ["melt and quench of 2 cells with the learned potential PET-MAD, 64 runs (165 atoms): 1,991 to 5,880 s each on 4 vCPUs (AMD EPYC, Intel Xeon).", "r²SCAN relaxation, 128 runs (165 atoms): 129 to 1,307 s each on 16 vCPUs (AMD EPYC, Intel Xeon).", "HSE06 single point, 4 runs (165 atoms): 437 to 1,139 s each on 16 vCPUs (AMD EPYC, Intel Xeon)."]}